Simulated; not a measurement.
{"formula": "NaHgBrF2", "space_group": "P2_1/m", "property": "electric field gradients and quadrupole couplings", "method": {"name": "r²SCAN+rVV10", "program": "dft", "known_error": "These runs use's own PAW data, which differ from the ground state's."}, "notes": ["The gradients are for atoms at rest. Vzz is the tensor's principal value of largest size. A coupling is the size of eQVzz/h, for the isotope's tabulated quadrupole moment Q (Stone, IAEA, INDC(NDS)-0833, 2021). A site's number counts its element's sites in the structure's order.", "Spin–orbit coupling is left out, which can move the gradients at and beside Hg. In our tests it moved some heavy elements' by next to nothing, and Bi's in Bi₂Se₃ by over half.", "We haven't compared a gradient at Hg with measurement, so the known error doesn't cover it.", "The remaining notes are on the crystal's structure and ground state.", "The gap of a halide in r²SCAN+rVV10 is typically 25 to 35% too narrow, by our tests."], "values": {"sites": {"Na": {"Vzz_1e21_V_per_m2": 1.61, "asymmetry": 0.73, "isotope": "23Na", "quadrupole_coupling_size_MHz": 4.05, "highest_NQR_line_MHz": 2.19}, "Hg": {"Vzz_1e21_V_per_m2": -25.6, "asymmetry": 0.56, "Vzz_axis": "at 14° to its shortest bond (to F)", "isotope": "201Hg", "quadrupole_coupling_size_MHz": 239, "highest_NQR_line_MHz": 126}, "Br": {"Vzz_1e21_V_per_m2": 38.5, "asymmetry": 0.08, "isotope": "79Br", "quadrupole_coupling_size_MHz": 287, "highest_NQR_line_MHz": 144}, "F1": {"Vzz_1e21_V_per_m2": 7.27, "asymmetry": 0.69}, "F2": {"Vzz_1e21_V_per_m2": 5.31, "asymmetry": 0.03}}}, "structure": {"cell": {"a": 6.195, "b": 4.261, "c": 7.569, "beta": 105.02}, "sites": [["Na", "2e", 0.1555, 0.25, 0.4196], ["Hg", "2e", 0.1964, 0.25, 0.9097], ["Br", "2e", 0.5259, 0.25, 0.7748], ["F", "2e", 0.0052, 0.25, 0.1151], ["F", "2e", 0.9446, 0.25, 0.6185]], "relaxed_in": "r²SCAN+rVV10", "starting_structure": "a calculated one from the Alexandria database"}, "ground_state": {"method": "r²SCAN+rVV10", "program": "dft", "energy_above_hull_meV_per_atom": 47, "magnetic_order": "none"}, "run_times": {"this_property": ["r²SCAN+rVV10 single point with electric field gradients (10 atoms, 200 k-points): 32 s on 4 vCPUs (Intel Xeon)."]}}